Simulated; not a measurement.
{"material": "amorphous SiO₂/largely crystalline HfO₂ with an oxide layer of 75% Yb and 25% Sr", "family": "dipole layers between amorphous silica and largely crystalline hafnia", "design": {"dopant": "Yb", "codopant": "Sr", "share": 25}, "added_cations_1e14_per_cm2": {"Sr": 1.81, "Yb": 5.44}, "method": "Learned potentials made this structure. NEP89 quenched the two films, and PET-MAD relaxed them, and then, with every mass set to 25 u, melted the middle of the stack at 5000 K, held it at 3200 K for 4.5 ps, cooled it to 1400 K in 9 ps and then to 100 K, and relaxed it. r²SCAN in VASP at 420 eV (PAW, Γ point, dipole correction) then relaxed it for up to 12 steps, towards 0.12 eV/Å. Atoms tagged 0 stayed where the potentials put them, and those tagged 2 moved as one body. A threshold shift is the vacuum step of a blank, which is the same stack with a layer of HfO₂, less this stack's. The learned potential is poor for open 4f shells, so it melted Lu in place of Yb, and only the DFT relaxation tells the two apart. There Yb is trivalent, with its 4f electrons held in the core, so their levels are left out of the gap. Our DFT code has no PAW file of Eu, Gd or Yb with 4f in the core, so VASP calculated these cells. The undoped ones are our DFT code's.", "check_against_measurements": "This method missed its check: for six elements, differences between mean shifts were 0.32 V off, where 0.25 was allowed and predicting no change gives 0.44. That supports a large change's direction, and not its size. The other quantities are unchecked. Measured with Sr alone, in other stacks: the most negative of five caps of unknown dose (Kirsch et al., Applied Physics Letters, 2008), whose shifts were 0.25 to 0.6 V in size (Sivasubramani et al., VLSI Symposium 2007). No measured shift was compared for Yb.", "limits": "There is no silicon channel, gate metal or fixed charge, and the layer was put at the interface by hand. The potentials have no explicit long-range electrostatics. PET-MAD's energies favour large dipoles more than r²SCAN's do, so it probably exaggerates differences between layers. The slab's free faces can set its gap. The melt's height is fixed by an assumed volume for each oxide, which the added thickness mostly repeats.", "note": "This is one small glass. Its step scatters from glass to glass by 0.6 to 1.2 V, depending on the layer, so only the mean of many is a prediction. A state's shares are of its weight inside VASP's PAW spheres, and another division would give other shares.", "zero_of_the_shifts": "The blank only adds HfO₂ to HfO₂, which should shift nothing, yet its vacuum step lies 0.26 ± 0.05 V from that of the stack with no layer, for an unknown cause. So the zero of these shifts is unsure by about that much, and those from the blank were mostly more negative than the measured ones.", "threshold_shift_of_all_cells_V": {"mean": -0.468, "standard_error": 0.078, "cells": 127, "mean_from_the_stack_with_no_layer": -0.205}, "r2SCAN": {"vacuum_step_hafnia_less_silica_eV": 0.486, "slab_gap_eV": 3.888, "highest_filled_state_shares": {"O": 0.92, "Si": 0.0, "Hf": 0.08, "Yb": 0.01, "Sr": 0.0}, "lowest_empty_state_shares": {"O": 0.49, "Si": 0.4, "Hf": 0.06, "Yb": 0.05, "Sr": 0.0}, "threshold_shift_V": -0.94, "largest_force_left_eV_per_angstrom": 0.116, "dopants": {"Sr": {"effective_coordination_number": 5.69, "oxygen_bond_angstrom": 2.568, "share_of_its_oxygens_on_Si": 0.54, "share_of_its_oxygens_on_Hf": 0.62}, "Yb": {"effective_coordination_number": 5.57, "oxygen_bond_angstrom": 2.227, "share_of_its_oxygens_on_Si": 0.46, "share_of_its_oxygens_on_Hf": 0.61}}, "Si_O_Si_bridges": 42, "oxygens_on_one_Si": 12, "O_O_bonds": 0}, "structure_from_the_learned_potentials": {"cell_angstrom": [10.5, 10.5, 29.0], "elements": "O O Si Si Si O O O Si O O Si O O Si O Si O Si Si O O O O O Si O Si O O O O Si O Si Si O O Si O O O O Si O O O O O O Si O O Si O O O O O O Si O Si O Si Si O O O Si Si O O O O O O O Hf O O Hf O Hf O Hf Hf O Hf O Hf Hf O O Hf O O O Hf O O O O O O Hf O O Hf O O Hf O O Hf O Hf O Hf O Hf Hf Hf O Hf O Hf O O O Hf O O O O O O O O O Hf O O Hf O O Yb Sr O O O Sr O O O Yb Yb Yb O O Yb Yb O", "tags": "1110001110011001101110100001111000000010001001111010111100111110101110002211112111212211122112112221222112211121111121111221221112121211221111121111111111111111111", "positions_angstrom": [[2.311, 2.241, 10.463], [8.455, 1.964, 13.1], [1.273, 6.728, 11.092], [5.177, 0.056, 6.828], [10.236, 8.836, 7.214], [8.065, 0.122, 8.528], [3.349, 4.127, 12.272], [2.966, 10.302, 9.923], [7.444, 3.029, 13.842], [1.141, 4.42, 7.608], [4.697, 5.555, 5.648], [1.425, 9.905, 13.695], [8.438, 4.033, 14.658], [2.021, 5.082, 5.243], [1.091, 3.98, 6.042], [9.813, 6.577, 14.608], [4.324, 0.233, 12.519], [6.965, 6.523, 6.791], [9.352, 10.314, 9.552], [4.758, 4.597, 9.411], [1.182, 6.065, 9.61], [5.476, 10.496, 8.391], [8.349, 6.951, 9.268], [4.266, 1.364, 6.429], [8.49, 2.088, 6.799], [3.159, 6.142, 5.774], [2.283, 10.496, 5.458], [4.556, 9.913, 9.662], [0.978, 5.945, 12.504], [0.168, 0.811, 9.892], [4.62, 8.304, 9.581], [9.384, 10.019, 6.418], [2.674, 8.983, 5.972], [4.204, 9.258, 6.549], [2.622, 1.268, 6.442], [8.585, 3.684, 6.455], [8.774, 4.814, 7.635], [2.877, 6.382, 7.361], [1.827, 0.961, 9.587], [6.706, 0.15, 6.222], [2.934, 7.616, 5.09], [1.292, 8.655, 6.803], [1.122, 8.298, 13.554], [8.154, 0.487, 6.949], [1.854, 2.555, 5.863], [8.583, 9.409, 10.718], [5.075, 5.877, 10.335], [6.517, 4.174, 13.121], [5.203, 7.79, 12.146], [9.471, 7.399, 7.022], [3.582, 2.939, 11.239], [7.084, 4.106, 5.864], [5.184, 10.309, 11.152], [9.421, 0.862, 13.91], [4.876, 3.199, 10.233], [2.876, 10.037, 12.872], [10.009, 3.853, 5.608], [5.543, 4.683, 8.011], [5.31, 10.304, 13.728], [10.472, 7.691, 10.964], [8.874, 7.701, 10.658], [2.82, 7.25, 11.226], [0.77, 6.71, 13.945], [2.164, 1.002, 8.001], [4.445, 7.278, 10.843], [2.068, 5.464, 8.424], [8.553, 10.017, 13.993], [3.177, 4.563, 9.137], [9.957, 1.576, 15.295], [8.352, 6.4, 7.654], [6.032, 5.204, 6.538], [10.206, 9.215, 8.795], [9.459, 3.271, 22.266], [1.953, 10.132, 21.647], [2.347, 1.642, 19.945], [3.258, 6.624, 17.827], [5.554, 2.149, 17.181], [6.706, 5.803, 18.581], [3.396, 8.532, 22.096], [2.709, 5.115, 19.992], [8.15, 8.163, 17.464], [6.428, 7.958, 16.417], [10.038, 8.615, 23.91], [5.987, 3.525, 21.143], [1.984, 1.537, 23.572], [3.165, 1.495, 21.909], [5.149, 0.684, 15.774], [5.076, 3.994, 18.947], [8.891, 3.029, 19.262], [4.213, 3.314, 22.062], [8.77, 1.352, 22.061], [7.888, 10.29, 18.284], [6.674, 7.881, 14.413], [6.894, 4.688, 22.806], [5.975, 10.411, 21.067], [4.991, 1.748, 20.491], [9.85, 6.965, 22.025], [7.296, 7.678, 23.837], [6.021, 6.552, 22.885], [6.306, 2.222, 14.706], [9.964, 10.107, 21.77], [1.589, 3.487, 21.772], [2.065, 8.583, 23.726], [7.582, 1.367, 19.47], [1.698, 8.8, 18.508], [0.71, 6.858, 23.486], [1.807, 6.747, 21.787], [0.098, 2.749, 18.051], [8.044, 7.21, 19.294], [2.726, 3.166, 17.824], [1.976, 4.962, 23.795], [4.19, 1.905, 18.649], [7.733, 4.222, 20.382], [6.74, 5.921, 15.985], [6.222, 4.281, 17.175], [10.021, 7.317, 19.274], [8.804, 5.175, 22.027], [1.044, 5.383, 17.962], [1.34, 3.558, 19.529], [5.072, 5.548, 21.166], [1.516, 6.827, 19.37], [3.107, 5.108, 22.086], [0.596, 3.32, 23.466], [8.076, 3.549, 17.451], [8.466, 8.475, 22.432], [9.98, 1.355, 23.754], [3.761, 8.98, 18.117], [9.805, 10.356, 18.116], [6.781, 10.146, 16.592], [7.463, 10.268, 22.43], [4.713, 6.165, 19.284], [10.0, 5.146, 23.807], [3.404, 7.782, 20.096], [5.48, 8.323, 21.648], [7.577, 6.829, 21.303], [10.174, 4.546, 20.108], [4.026, 6.698, 23.147], [4.392, 10.456, 22.334], [5.495, 7.848, 18.322], [7.625, 9.128, 19.949], [2.508, 4.98, 16.587], [6.896, 2.029, 22.041], [3.61, 1.768, 14.965], [0.772, 10.205, 23.36], [0.326, 0.432, 13.087], [1.954, 6.376, 15.045], [9.849, 3.538, 16.132], [10.473, 8.537, 16.613], [8.066, 7.257, 11.992], [4.54, 8.921, 16.15], [1.572, 10.118, 15.283], [3.838, 7.823, 14.082], [4.424, 4.559, 15.925], [10.036, 1.74, 20.391], [1.396, 3.683, 15.544], [1.866, 1.625, 16.155], [7.048, 9.126, 12.759], [7.752, 6.025, 13.947], [4.846, 10.222, 19.25], [3.452, 0.488, 17.284], [0.634, 0.008, 19.854], [4.498, 3.487, 13.992], [4.184, 1.82, 12.318]]}, "structure_after_r2SCAN": {"cell_angstrom": [10.5, 10.5, 29.0], "elements": "O O Si Si Si O O O Si O O Si O O Si O Si O Si Si O O O O O Si O Si O O O O Si O Si Si O O Si O O O O Si O O O O O O Si O O Si O O O O O O Si O Si O Si Si O O O Si Si O O O O O O O Hf O O Hf O Hf O Hf Hf O Hf O Hf Hf O O Hf O O O Hf O O O O O O Hf O O Hf O O Hf O O Hf O Hf O Hf O Hf Hf Hf O Hf O Hf O O O Hf O O O O O O O O O Hf O O Hf O O Yb Sr O O O Sr O O O Yb Yb Yb O O Yb Yb O", "tags": "1110001110011001101110100001111000000010001001111010111100111110101110002211112111212211122112112221222112211121111121111221221112121211221111121111111111111111111", "positions_angstrom": [[2.3, 2.227, 10.436], [8.583, 1.849, 12.865], [1.307, 6.721, 11.04], [5.177, 0.056, 6.828], [10.236, 8.836, 7.214], [8.065, 0.122, 8.528], [3.433, 4.063, 12.237], [2.955, 10.268, 9.894], [7.56, 2.899, 13.628], [1.141, 4.42, 7.608], [4.697, 5.555, 5.648], [1.509, 9.771, 13.606], [8.56, 3.886, 14.449], [2.021, 5.082, 5.243], [1.091, 3.98, 6.042], [9.982, 6.264, 14.576], [4.373, 0.13, 12.452], [6.965, 6.523, 6.791], [9.349, 10.313, 9.554], [4.761, 4.563, 9.406], [1.146, 6.081, 9.558], [5.476, 10.496, 8.391], [8.374, 6.942, 9.251], [4.266, 1.364, 6.429], [8.49, 2.088, 6.799], [3.159, 6.142, 5.774], [2.283, 10.496, 5.458], [4.545, 9.872, 9.623], [1.021, 5.848, 12.388], [0.156, 0.812, 9.873], [4.605, 8.264, 9.486], [9.384, 10.019, 6.418], [2.674, 8.983, 5.972], [4.204, 9.258, 6.549], [2.622, 1.268, 6.442], [8.585, 3.684, 6.455], [8.774, 4.814, 7.635], [2.877, 6.382, 7.361], [1.817, 0.937, 9.585], [6.706, 0.15, 6.222], [2.934, 7.616, 5.09], [1.292, 8.655, 6.803], [1.151, 8.164, 13.524], [8.154, 0.487, 6.949], [1.854, 2.555, 5.863], [8.592, 9.379, 10.7], [5.118, 5.842, 10.304], [6.621, 4.074, 12.957], [5.264, 7.789, 12.04], [9.471, 7.399, 7.022], [3.597, 2.871, 11.204], [7.084, 4.106, 5.864], [5.219, 10.257, 11.07], [9.555, 0.795, 13.746], [4.865, 3.131, 10.16], [2.96, 9.866, 12.782], [10.009, 3.853, 5.608], [5.543, 4.683, 8.011], [5.405, 10.205, 13.619], [10.536, 7.729, 10.939], [8.939, 7.682, 10.627], [2.862, 7.203, 11.152], [0.903, 6.545, 13.869], [2.164, 1.002, 8.001], [4.48, 7.252, 10.77], [2.068, 5.464, 8.424], [8.66, 9.967, 13.884], [3.174, 4.582, 9.152], [10.136, 1.589, 15.059], [8.352, 6.4, 7.654], [6.032, 5.204, 6.538], [10.206, 9.215, 8.795], [9.804, 3.133, 22.019], [2.298, 9.994, 21.4], [2.643, 1.52, 19.72], [3.529, 6.515, 17.625], [5.793, 2.054, 16.962], [6.982, 5.688, 18.381], [3.741, 8.394, 21.849], [3.014, 4.984, 19.761], [8.41, 8.061, 17.227], [6.651, 7.887, 16.255], [10.383, 8.477, 23.664], [6.316, 3.401, 20.874], [2.329, 1.399, 23.325], [3.51, 1.357, 21.662], [5.313, 0.566, 15.636], [5.382, 3.867, 18.748], [9.198, 2.925, 18.98], [4.558, 3.176, 21.815], [9.115, 1.214, 21.814], [8.225, 10.186, 17.993], [6.789, 7.764, 14.257], [7.239, 4.55, 22.56], [6.308, 10.286, 20.837], [5.297, 1.618, 20.253], [10.195, 6.827, 21.778], [7.641, 7.54, 23.59], [6.366, 6.414, 22.639], [6.433, 2.069, 14.47], [10.309, 9.968, 21.524], [1.934, 3.349, 21.526], [2.41, 8.445, 23.479], [7.883, 1.328, 19.011], [1.969, 8.657, 18.399], [1.055, 6.72, 23.239], [2.152, 6.609, 21.54], [0.402, 2.675, 17.774], [8.288, 7.122, 19.063], [3.012, 3.09, 17.649], [2.321, 4.824, 23.548], [4.464, 1.794, 18.446], [8.07, 4.093, 20.139], [6.966, 5.828, 15.82], [6.509, 4.179, 16.988], [10.265, 7.19, 19.034], [9.148, 5.037, 21.78], [1.305, 5.304, 17.764], [1.638, 3.434, 19.324], [5.398, 5.419, 20.929], [1.772, 6.686, 19.22], [3.452, 4.97, 21.84], [0.941, 3.182, 23.22], [8.383, 3.544, 17.214], [8.811, 8.337, 22.185], [10.325, 1.217, 23.507], [4.024, 8.852, 17.986], [10.149, 10.235, 17.86], [6.985, 10.034, 16.4], [7.808, 10.13, 22.183], [4.985, 6.029, 19.068], [10.345, 5.008, 23.56], [3.72, 7.64, 19.885], [5.825, 8.185, 21.402], [7.922, 6.719, 21.06], [10.517, 4.445, 19.898], [4.371, 6.56, 22.9], [4.736, 10.318, 22.087], [5.769, 7.718, 18.133], [7.91, 9.068, 19.675], [2.773, 4.855, 16.444], [7.25, 1.851, 21.656], [3.77, 1.634, 14.869], [1.117, 10.067, 23.113], [0.436, 0.282, 12.929], [2.14, 6.252, 14.908], [10.098, 3.596, 15.852], [10.783, 8.286, 16.529], [8.16, 7.181, 11.943], [4.752, 8.827, 16.02], [1.69, 10.032, 15.177], [4.0, 7.7, 14.036], [4.674, 4.48, 15.754], [10.302, 1.604, 20.116], [1.685, 3.582, 15.355], [2.004, 1.533, 16.074], [7.14, 9.074, 12.684], [7.863, 5.882, 13.819], [5.126, 10.093, 19.058], [3.659, 0.377, 17.149], [0.955, -0.118, 19.633], [4.62, 3.344, 13.905], [4.172, 1.712, 12.238]]}, "run_times": ["melt and quench of 2 cells with the learned potential PET-MAD, 64 runs (163 atoms): 2,283 to 5,986 s each on 4 vCPUs (AMD EPYC, Intel Xeon).", "r²SCAN relaxation in VASP, 127 runs (163 atoms): 1,312 to 5,011 s each on 16 vCPUs (AMD EPYC, Intel Xeon).", "HSE06 single point in VASP, 4 runs (163 atoms): 970 to 1,998 s each on 16 vCPUs (AMD EPYC)."]}